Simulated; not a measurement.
{"formula": "Na2MgBr4", "space_group": "Cmmm", "property": "refractive index and optical absorption", "method": {"name": "r²SCAN+rVV10 by independent particles, moved to HSE06's gap, without excitons, local fields, phonons or spin–orbit coupling", "program": "dft", "known_error": "In our tests on 54 crystals with direct gaps over 1.2 eV, it missed the refractive index measured below the gap by 3% on average, while Abbe numbers were about a quarter too high, and absorption near the edge was often only half the measured."}, "notes": ["The onsets rest on HSE06's gap, which is too narrow in such halides, and leave out excitons, which lower a real edge and so take back part of that error. In our tests on five, that gap lay from 1.5 eV under the measured edge of absorption to 0.3 above it.", "The remaining notes are on the crystal's structure and ground state.", "The gap of a halide in r²SCAN+rVV10 is typically 25 to 35% too narrow, by our tests."], "caution": "Some of these results are doubtful; see the notes after them.", "structure": {"cell": {"a": 8.37, "b": 11.615, "c": 3.979}, "sites": [["Na", "4e", 0.25, 0.25, 0], ["Mg", "2c", 0.5, 0, 0.5], ["Br", "4g", 0.2785, 0, 0], ["Br", "4j", 0, 0.2689, 0.5]], "relaxed_in": "r²SCAN+rVV10", "starting_structure": "a calculated one, made by putting other elements into a structure from the Materials Project or the Crystallography Open Database and relaxing it with the learned potential PET-OMat"}, "values": {"refractive_index_at_long_wavelengths": 1.72, "electronic_permittivity": 2.94, "refractive_index_at_589_nm": 1.74, "refractive_index_at_589_nm_by_polarisation": {"along a": 1.74, "along b": 1.74, "along c": 1.75}, "birefringence_at_long_wavelengths": 0.014, "birefringence_at_589_nm": 0.015, "abbe_number": 37, "onset_of_direct_absorption_at_1_per_μm_eV": 5.56, "onset_above_band_gap_eV": 0.08, "onset_of_direct_absorption_at_10_per_μm_eV": 6.34, "direct_absorption_at_589_nm_per_μm": 0, "efficiency_of_an_ideal_solar_cell_0.5_μm_thick_by_direct_absorption_percent": 0.0}, "ground_state": {"method": "r²SCAN+rVV10", "program": "dft", "energy_above_hull_meV_per_atom": 12, "magnetic_order": "none"}, "notes_on_the_results": {"notes": ["Every transition is moved up by 0.51 eV, which makes the least direct gap 5.48 eV, as in HSE06. That is also its band gap.", "The transition across r²SCAN+rVV10's least direct gap, at Γ, is allowed: its Kane energy 2|p|²/m is 3.13 eV, as a mean over polarisations (0.00 along a, 0.00 along b and 9.4 along c). Another strong transition lies only 0.12 eV higher, and isn't counted.", "Some polarisation reaches 1 per μm at 5.50 eV, and at 5.62 eV all of them do, a spread of 0.13 eV. By axis, it is first reached at 5.62 eV along a, 5.59 eV along b and 5.50 eV along c.", "Up to 12 eV, the mean ε₂, smoothed by 0.1 eV, has peaks of 6.0 at 9.3 eV and 5.1 at 10.8 eV.", "Spin–orbit coupling, which is left out, narrows the least direct gap by 0.15 eV, and may move the onsets by as much.", "The remaining notes are on the crystal's structure and ground state.", "Only estimates put some other structures of this formula higher, so one may still be lower. They rest partly on a stored DFT result in the DFT code's r²SCAN, shifted by a fit to the scale of the DFT code's r²SCAN+rVV10, and partly on a structure that a learned potential relaxed, and DFT didn't."]}, "run_times": {"this_property": ["HSE06 single point with band energies (7 atoms, 45 k-points, bands at 5 k-points): 10 s on 16 vCPUs (AMD EPYC).", "r²SCAN+rVV10 single point with independent-particle optics (7 atoms, 105 k-points, 64 bands, k·p interpolation between the k-points): 45 s on 4 vCPUs (AMD EPYC).", "r²SCAN+rVV10 single point with independent-particle optics (7 atoms, 105 k-points, 1 k-point for the optics, 20 empty bands): 13 s on 4 vCPUs (AMD EPYC).", "Together these used 6.5 vCPU-minutes."]}}